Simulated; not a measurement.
{"formula": "BaC2", "space_group": "C2/c", "property": "lattice thermal conductivity", "of": {"temperature_K": 600}, "method": {"name": "the phonons' Boltzmann equation with three-phonon, four-phonon and isotope scattering, and wave-like tunnelling between branches, on forces from r²SCAN", "program": "The DFT code, phono3py 4.13 and FourPhonon 1.3, with our own scripts for the force constants", "known_error": "In our tests near 300 K, some in PBEsol, crystals that were too anharmonic for this method or had imaginary modes came out at 0.3 to 4 times the measured value."}, "notes": ["Wavevectors q are in the reciprocal axes of the conventional cell.", "The remaining notes are on the crystal's structure and ground state.", "The gap in r²SCAN is typically 20 to 30% too narrow, by our tests."], "caution": "Some of these results are doubtful; see the notes after them.", "structure": {"cell": {"a": 7.572, "b": 4.78, "c": 8.185, "beta": 108.81}, "sites": [["Ba", "4e", 0, 0.1864, 0.25], ["C", "8f", 0.2323, 0.3495, 0.9472]], "relaxed_in": "r²SCAN", "starting_structure": "a calculated one from the Materials Project"}, "values": {"conductivity_W_per_m_K": null}, "ground_state": {"method": "r²SCAN", "program": "dft", "energy_above_hull_meV_per_atom": 44, "magnetic_order": "none"}, "notes_on_the_results": {"notes": ["The conductivity isn't settled, since in displacements as large as thermal motion's at 600 K the cubic forces are 30.9% of the harmonic ones, and we trust force constants of the lattice at rest only up to 30%. The fitted force constants give no imaginary phonon.", "Its phonons' widths are on average 99.2% of their frequencies, counting none as over 100%, where we trust this perturbation theory only up to 8%. Without four-phonon scattering, whose calculated rates are unsure once they are so high, the mean width would be 11.8%. The solution itself came to 0.63 W/(m K), as a mean over directions. That and the figures below may be far off, and count as no values. In our tests, crystals that were too anharmonic mostly came out at 0.4 to 0.9 times their measured conductivities, but CuI at 4 times. The force constants were fitted to the forces in 244 randomly displaced supercells, with Born charges found by perturbation theory with r²SCAN.", "By direction, the solution came to 0.03 W/(m K) along a, 1.07 along b and 0.72 along c, and its principal values are 0.03, 0.79 and 1.07. The lowest lies 1° from a.", "The heat capacity is 1.60 MJ/(m³ K). In displacements as large as classical thermal motion's, the cubic forces are 31% of the harmonic ones. The strongest bonds set that figure, which says little of a loosely held atom. Over all the modes, most of which carry little heat, the phonons' widths are on average 99.2% of their frequencies, and would be 11.8% without four-phonon scattering. Four-phonon collisions make 93% of the scattering of those that carry the heat.", "Half of the heat is carried by phonons below 76 cm⁻¹, and nine tenths below 301, in a spectrum that reaches 1895 and whose widest gap runs from 320 to 1893. Half is carried by free paths of over 0.02 nm, in modes that hold 3.4% of the heat capacity. Half is carried by phonons that are faster than 1.8 km/s, and half by those that live longer than 0.01 ps. These medians follow whichever modes still carry the heat, so more scattering can raise them. Those figures are of the mean over directions. In the worst one, half of the heat is carried by modes that hold 2.0% of the heat capacity, and the carriers' velocities have a median component that way of 1.3 km/s, and their lifetimes a median of 0.01 ps. In the best, those are 2.3%, 1.4 km/s and 0.01 ps.", "By frequency, in steps of 50 cm⁻¹ from zero, the shares of the heat are 33, 27, 5, 1, 3, 20 and 11%. By branch, counted from the lowest at each wavevector, the first 6 carry 10, 16, 16, 7, 10 and 5%, and the other 12 together 35%.", "These are the 8 modes with the largest shares of the heat on this mesh of 2,106 wavevectors, each with its number of equivalent wavevectors, its frequency, speed and lifetime, and their joint share: branch 3 at q = (0, 0, 1/9), ×2, 19 cm⁻¹, 4.0 km/s, 0.13 ps, 2.1%; branch 3 at q = (1/9, 0, 0), ×2, 21 cm⁻¹, 4.0 km/s, 0.07 ps, 1.3%; branch 16 at q = (1/9, 0, −1/9), ×2, 309 cm⁻¹, 3.3 km/s, 0.18 ps, 1.2%; branch 3 at q = (1/9, 0, −1/9), ×2, 21 cm⁻¹, 3.6 km/s, 0.08 ps, 1.1%; branch 2 at q = (1/9, 0, 0), ×2, 11 cm⁻¹, 2.5 km/s, 0.13 ps, 0.9%; branch 3 at q = (0, 1/13, 0), ×2, 21 cm⁻¹, 3.8 km/s, 0.05 ps, 0.9%; branch 2 at q = (0, 0, 1/9), ×2, 14 cm⁻¹, 2.9 km/s, 0.10 ps, 0.8%; branch 3 at q = (1/9, 1/13, −1/9), ×4, 29 cm⁻¹, 3.5 km/s, 0.03 ps, 0.8%. The modes nearest Γ also stand for the longer waves that the mesh misses, so their shares, and those of the lowest frequencies, depend on the mesh. The four-phonon rates are sampled at random, so the lifetime and share of a mode that is scattered mostly that way can be far off.", "It would be 101% higher without four-phonon scattering, the same with one isotope of each element, and the same by relaxation times, which treat every collision as resisting the flow. Tunnelling between modes gives 99% of it, or 0.63 W/(m K), which is left out of the shares of the heat above. In grains of 100 nm, whose walls scatter every phonon, it is 0.63 W/(m K), or 100% as much. Of the heat in those grains, tunnelling aside, half is carried below 76 cm⁻¹ and nine tenths below 301, and the lowest three branches carry 42%. With the bulk crystal's tunnelling, the conductivity within such a grain is 0.03 W/(m K) along a, 1.07 along b and 0.72 along c. Tunnelling isn't calculated again for the mean values without four-phonon scattering, with one isotope of each element and in grains, but is held at 0.63 W/(m K).", "By the fitted force constants, the lowest optical mode at Γ is 48 cm⁻¹, moving the atoms mostly along a, with 91% of its kinetic energy on Ba; and the lowest mode of the waves that double the cell, at q = (0, 0, 1/2), is 32 cm⁻¹, moving the atoms mostly along a, with 88% of its kinetic energy on Ba and 12% on C. Under 40 cm⁻¹ the fit can be off by tens of cm⁻¹, and can hide a weak instability.", "At 600 K its phonons are strongly damped. Heat then also shifts their frequencies, which is left out, and can change the value by a third or more. The widths and the four-phonon share may be too high, and the conductivity too low, since the crystal has stiff bonds, with phonons up to 1895 cm⁻¹, and where such bonds swing, as in a molecular ion, this method can overstate four-phonon scattering.", "A separate calculation of its harmonic spectrum, by frozen waves, found no imaginary mode at its own wavevectors."]}, "run_times": {"this_property": ["Drawing of randomly displaced supercells: 2 s on 4 vCPUs (AMD EPYC).", "r²SCAN single point, 240 runs: from 8 s (18 atoms, 16 k-points) to 28 s (24 atoms, 16 k-points) on 4 vCPUs (AMD EPYC), summing to 60 min.", "r²SCAN single point, 8 runs (30 atoms): from 7 s to 13 s (both of those: 16 k-points) on 16 vCPUs (AMD EPYC), summing to 80 s.", "r²SCAN DFPT permittivity and Born charges with their ground state (6 atoms, 108 k-points, further k-points of its own for the field's response): 9 s on 16 vCPUs (AMD EPYC).", "phono3py and FourPhonon, phonon Boltzmann transport with three-phonon scattering and randomly sampled four-phonon processes, after a fit of force constants to given forces (6 atoms, 2,106 three-phonon q-points): 5.8 min on 16 vCPUs (AMD EPYC).", "Together these used 5.9 vCPU-hours."]}}